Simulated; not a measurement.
{"formula": "Na3Ca2NbO6", "space_group": "Fddd", "property": "electric field gradients and quadrupole couplings", "method": {"name": "r²SCAN", "program": "dft", "known_error": "In our tests on 74 crystals, 83 quadrupole couplings of various elements lay typically 10% from the measured ones, and within 25% four times in five, though small ones can be far off."}, "notes": ["The gradients are for atoms at rest. Vzz is the tensor's principal value of largest size. A coupling is the size of eQVzz/h, for the isotope's tabulated quadrupole moment Q (Stone, IAEA, INDC(NDS)-0833, 2021). A site's number counts its element's sites in the structure's order.", "The remaining notes are on the crystal's structure and ground state.", "In a wide-gap oxide of Ti, V, Nb, Ta, Mo or W, the gap in r²SCAN is typically 0 to 15% below the measured edge of absorption, by our tests."], "caution": "Some of these results are doubtful; see the notes after them.", "values": {"sites": {"Na1": {"Vzz_1e21_V_per_m2": 1.84, "asymmetry": 0.85, "Vzz_axis": "along b", "isotope": "23Na", "quadrupole_coupling_size_MHz": 4.63, "highest_NQR_line_MHz": 2.58}, "Na2": {"Vzz_1e21_V_per_m2": -0.65, "asymmetry": 0.53, "Vzz_axis": "at 61° to its shortest bond (to O)", "isotope": "23Na", "quadrupole_coupling_size_MHz": 1.64, "highest_NQR_line_MHz": 0.855}, "Ca": {"Vzz_1e21_V_per_m2": 2.85, "asymmetry": 0.18, "isotope": "43Ca", "quadrupole_coupling_size_MHz": 2.81, "highest_NQR_line_MHz": 0.601}, "Nb": {"Vzz_1e21_V_per_m2": -1.55, "asymmetry": 0.57, "isotope": "93Nb", "quadrupole_coupling_size_MHz": 12.0, "highest_NQR_line_MHz": 1.94}, "O1": {"Vzz_1e21_V_per_m2": 0.98, "asymmetry": 0.87, "isotope": "17O", "quadrupole_coupling_size_MHz": 0.609, "highest_NQR_line_MHz": 0.165}, "O2": {"Vzz_1e21_V_per_m2": 1.25, "asymmetry": 0.43, "isotope": "17O", "quadrupole_coupling_size_MHz": 0.774, "highest_NQR_line_MHz": 0.225}}}, "structure": {"origin_choice": 2, "cell": {"a": 6.573, "b": 9.45, "c": 19.595}, "sites": [["Na", "8a", 0.125, 0.125, 0.125], ["Na", "16g", 0.125, 0.125, 0.2885], ["Ca", "16g", 0.125, 0.125, 0.4557], ["Nb", "8b", 0.125, 0.125, 0.625], ["O", "16f", 0.125, 0.412, 0.125], ["O", "32h", 0.0911, 0.3711, 0.8012]], "relaxed_in": "r²SCAN", "starting_structure": "a guess, made by putting other elements into another crystal's structure, and relaxing or resizing it with learned potentials"}, "ground_state": {"method": "r²SCAN", "program": "dft", "energy_above_hull_meV_per_atom": 0, "magnetic_order": "none"}, "notes_on_the_results": {"notes": ["Where the asymmetry is near 1, Vzz's sign and axis say little."]}, "run_times": {"this_property": ["r²SCAN single point with electric field gradients (24 atoms, 135 k-points): 6 s on 16 vCPUs (Intel Xeon)."]}}